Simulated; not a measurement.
{"formula": "Pd8Cu2Al", "space_group": "C2/m", "property": "relaxed structure and formation energy", "method": {"name": "r²SCAN", "program": "dft", "known_error": "On alloys and other crystals with few anions or none in our tests, it missed measured formation enthalpies by 0.05 eV per atom and volumes by 1.5% on average. Its competing phases and elements may have used any of our builds. Put on one zero, their energies agreed within 0.13 meV per atom in nine of ten, but about one magnetic run in fifty ended in another state."}, "notes": ["A learned potential took the relaxation's first steps, and DFT finished it. No distortion of lower symmetry was looked for, except any that an order of spins or orbitals brings, so the crystal may be unstable against one.", "The hull is built from a list of measured and predicted phases of these elements, in the same method. Most of those were relaxed by a learned potential and then loosely by DFT, which in a few left the potential's cell as it was.", "In our tests the cohesive energies of 22 transition metals missed by 0.4 eV per atom on average, and a compound carries its elements' errors in proportion.", "The states at the Fermi level are averaged over about 0.1 eV.", "A label such as Pd1 counts that element's sites, in the structure's order.", "The formation energy is relative to fcc Pd (ferromagnetic in r²SCAN, unlike the real metal; the moments lower that metal by about 10 meV per Pd atom), fcc Cu and fcc Al.", "Our list of phases has no other structure of this formula, so none was compared."], "structure": {"cell": {"a": 13.664, "b": 3.911, "c": 6.103, "beta": 106.7}, "sites": [["Pd", "4i", 0.0954, 0, 0.4531], ["Pd", "4i", 0.1798, 0, 0.9157], ["Pd", "4i", 0.3596, 0, 0.8083], ["Pd", "4i", 0.4546, 0, 0.2676], ["Cu", "4i", 0.2739, 0, 0.3631], ["Al", "2a", 0, 0, 0]], "relaxed_in": "r²SCAN", "before_relaxation": {"source": "a guess, made by putting other elements into a known structure and scaling its cell", "space_group": "C2/m", "cell": {"a": 13.914, "b": 3.947, "c": 6.214, "beta": 106.76}, "sites": [["Pd", "4i", 0.0973, 0, 0.4632], ["Pd", "4i", 0.1836, 0, 0.9151], ["Pd", "4i", 0.3572, 0, 0.801], ["Pd", "4i", 0.4518, 0, 0.2734], ["Cu", "4i", 0.2726, 0, 0.362], ["Al", "2a", 0, 0, 0]]}}, "values": {"formation_energy_eV_per_atom": -0.278, "energy_above_hull_meV_per_atom": 25, "cohesive_energy_eV_per_atom": 4.29, "band_gap_eV": 0.0, "states_at_fermi_level_per_eV_per_atom": 0.8, "unenhanced_sommerfeld_coefficient_mJ_per_K2_per_mol_of_atoms": 1.89, "density_g_per_cm3": 10.69, "volume_Å3_per_atom": 14.2, "magnetic_order": "none", "dimensions_of_bonding": 3, "is_polar": false, "nearest_neighbours_Å": {"Pd–Cu": 2.63, "Pd–Al": 2.65}, "neighbours": {"Pd1": "3 Cu (1 at 2.65 and 2 at 2.67 Å), 1 Al at 2.70 Å and 8 Pd at 2.70 to 2.83 Å [cuboctahedron]", "Pd2": "1 Al at 2.65 Å, 3 Cu (1 at 2.66 and 2 at 2.78 Å) and 8 Pd (2 at 2.70, 1 at 2.72 and 5 at 2.73 Å) [cuboctahedron]", "Pd3": "3 Cu (1 at 2.63 and 2 at 2.67 Å), 7 Pd at 2.70 to 2.73 Å and 2 Al at 2.75 Å [cuboctahedron]", "Pd4": "1 Cu at 2.69 Å, 9 Pd at 2.70 to 2.80 Å and 2 Al at 2.73 Å [cuboctahedron]", "Cu": "10 Pd at 2.63 to 2.78 Å and 2 Cu at 2.77 Å [cuboctahedron]", "Al": "12 Pd at 2.65 to 2.75 Å [cuboctahedron]"}, "shortest_distances_of_other_pairs_Å": {"Cu–Al": 3.76, "Al–Al": 3.91}, "lowest_mixture_of_other_formulas": [{"formula": "Pd6Cu2Al", "space_group": "Fmmm", "share_of_atoms": 0.818, "formation_energy_eV_per_atom": -0.371, "structure_is_from": "Alexandria"}, {"formula": "Pd", "share_of_atoms": 0.182}], "energy_above_that_mixture_meV_per_atom": 25}, "notes_on_the_results": {"notes": ["No lower state came from starting with parallel or opposed spins."]}, "run_times": {"relaxation_and_ground_state": ["The learned potential PET-MAD, first guess at the structure, which DFT may not use (11 atoms): 13 s on 4 vCPUs (AMD EPYC).", "r²SCAN single point, 2 runs (11 atoms): 16 s (225 k-points, light settings) and 19 s (72 k-points, spin-polarised) on 4 vCPUs.", "r²SCAN single point, 13 runs (11 atoms): from 9 s to 19 s (both of those: 225 k-points, spin-polarised, light settings) on 16 vCPUs (AMD EPYC), summing to 2.8 min.", "r²SCAN relaxation (11 atoms, 240 k-points, 5 steps): 13 s on 16 vCPUs (AMD EPYC).", "r²SCAN single point with band energies (11 atoms, 336 k-points, bands at 404 k-points): 19 s on 16 vCPUs (AMD EPYC).", "Together these used 56 vCPU-minutes."]}}